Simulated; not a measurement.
{"series": "Loss of X from HfCp2X2 as a radical, in the gas", "what_changes": "the ligand X", "about": "These values are gathered from the members' own records, and the series may have further members that aren't given here. A pair of members is compared in the methods that have both. The methods disagree on it if two put it in opposite orders, each by more than any stated margin, and it's otherwise too close to tell if one is within that margin. Signs are counted likewise. A percentage is null where the mean size is within the margin. Agreement between methods doesn't show that they're right.", "quantities": [{"quantity": "the reaction's enthalpy at 298 K, in kJ/mol", "methods_and_checks": ["Single points, in Gaussian bases, on PBE0-D3(BJ) structures, with shared vibrational and spin–orbit terms. CCSD(T) is in a triple-zeta basis, with MP2's correction to quadruple zeta. A member may never have been made. The check that follows covers only the members that are marked as within it. On 30 measured transition metals' bond enthalpies (nearly all to F, Cl or methyl, and none of them to Zr or Hf), ωB97M-V is off by a mean of 18 kJ/mol (4.8%), and passes the marks that were set beforehand."], "members": [{"member": "HfCp2H2 (X = H)", "ωB97M-V": 312.0, "PBE0-D3(BJ)": 297.3, "r²SCAN-D4": 301.5, "ωB97M(2)": 312.6, "CCSD(T)": 311.3}, {"member": "HfCp2Me2 (X = Me)", "ωB97M-V": 288.9, "PBE0-D3(BJ)": 274.3, "r²SCAN-D4": 263.0, "ωB97M(2)": 290.6, "CCSD(T)": 284.4}, {"member": "HfCp2F2 (X = F)", "ωB97M-V": 606.1, "PBE0-D3(BJ)": 586.8, "r²SCAN-D4": 603.7, "ωB97M(2)": 601.9, "CCSD(T)": 609.9}, {"member": "HfCp2Cl2 (X = Cl)", "ωB97M-V": 452.6, "PBE0-D3(BJ)": 444.1, "r²SCAN-D4": 446.5, "ωB97M(2)": 452.1, "CCSD(T)": 448.6}, {"member": "HfCp2Br2 (X = Br)", "ωB97M-V": 374.8, "PBE0-D3(BJ)": 377.3, "r²SCAN-D4": 377.0, "ωB97M(2)": 387.8}, {"member": "HfCp2I2 (X = I)", "ωB97M-V": 293.4, "PBE0-D3(BJ)": 301.2, "r²SCAN-D4": 292.2, "ωB97M(2)": 311.6, "CCSD(T)": 310.2}, {"member": "HfCp2(NH2)2 (X = NH2, amido)", "ωB97M-V": 364.6, "PBE0-D3(BJ)": 346.8, "r²SCAN-D4": 343.0, "ωB97M(2)": 366.6, "CCSD(T)": 363.1}, {"member": "HfCp2(NMe2)2 (X = NMe2, dimethylamido)", "ωB97M-V": 311.3, "PBE0-D3(BJ)": 293.0, "r²SCAN-D4": 285.9, "ωB97M(2)": 318.7}, {"member": "HfCp2(NEtMe)2 (X = NEtMe, ethylmethylamido)", "ωB97M-V": 316.3, "PBE0-D3(BJ)": 296.2, "r²SCAN-D4": 288.4, "ωB97M(2)": 323.9}, {"member": "HfCp2(NEt2)2 (X = NEt2, diethylamido)", "ωB97M-V": 303.8, "PBE0-D3(BJ)": 283.5, "r²SCAN-D4": 274.9, "ωB97M(2)": 310.3}, {"member": "HfCp2(OH)2 (X = OH, hydroxo)", "ωB97M-V": 469.7, "PBE0-D3(BJ)": 451.1, "r²SCAN-D4": 458.5, "ωB97M(2)": 471.4, "CCSD(T)": 473.8}, {"member": "HfCp2(OMe)2 (X = OMe, methoxo)", "ωB97M-V": 414.2, "PBE0-D3(BJ)": 392.5, "r²SCAN-D4": 394.7, "ωB97M(2)": 419.4, "CCSD(T)": 427.1}, {"member": "HfCp2(OEt)2 (X = OEt, ethoxo)", "ωB97M-V": 419.3, "PBE0-D3(BJ)": 396.4, "r²SCAN-D4": 397.7, "ωB97M(2)": 425.1, "CCSD(T)": 434.0}, {"member": "HfCp2(OiPr)2 (X = OiPr, isopropoxo)", "ωB97M-V": 429.9, "PBE0-D3(BJ)": 406.7, "r²SCAN-D4": 407.1, "ωB97M(2)": 434.6}, {"member": "HfCp2(OtBu)2 (X = OtBu, tert-butoxo)", "ωB97M-V": 424.5, "PBE0-D3(BJ)": 401.8, "r²SCAN-D4": 399.7, "ωB97M(2)": 427.8}], "agreement": {"margin": 4.0, "all methods": {"on_each_member's_sign": {"agree": 15, "disagree": 0}, "on_each_pair's_order": {"agree": 95, "disagree": 5, "too_close_to_tell": 5}}, "PBE0-D3(BJ) against ωB97M-V": {"on_each_member's_sign": {"agree": 15, "disagree": 0}, "on_each_pair's_order": {"agree": 97, "disagree": 3, "too_close_to_tell": 5}, "mean_difference": -15.5, "mean_absolute_difference_as_percent_of_the_mean_size": 4.4, "mean_absolute_difference_in_changes_between_members_as_percent_of_their_mean_size": 9.7}, "r²SCAN-D4 against ωB97M-V": {"on_each_member's_sign": {"agree": 15, "disagree": 0}, "on_each_pair's_order": {"agree": 97, "disagree": 3, "too_close_to_tell": 5}, "mean_difference": -16.5, "mean_absolute_difference_as_percent_of_the_mean_size": 4.4, "mean_absolute_difference_in_changes_between_members_as_percent_of_their_mean_size": 12.6}, "ωB97M(2) against ωB97M-V": {"on_each_member's_sign": {"agree": 15, "disagree": 0}, "on_each_pair's_order": {"agree": 100, "disagree": 0, "too_close_to_tell": 5}, "mean_difference": 4.87, "mean_absolute_difference_as_percent_of_the_mean_size": 1.4, "mean_absolute_difference_in_changes_between_members_as_percent_of_their_mean_size": 6.3}, "CCSD(T) against ωB97M-V": {"on_each_member's_sign": {"agree": 9, "disagree": 0}, "on_each_pair's_order": {"agree": 35, "disagree": 0, "too_close_to_tell": 1}, "mean_difference": 4.62, "mean_absolute_difference_as_percent_of_the_mean_size": 1.7, "mean_absolute_difference_in_changes_between_members_as_percent_of_their_mean_size": 8.2}}}, {"quantity": "the length of the bond that breaks, in Å", "methods_and_checks": ["Relaxed in PBE0-D3(BJ), in the DFT code. On 33 measured gas-phase bond lengths, PBE0-D3(BJ) is off by a mean of 0.009 Å (0.5%), and passes the marks that were set beforehand."], "members": [{"member": "HfCp2H2 (X = H)", "PBE0-D3(BJ)": 1.843}, {"member": "HfCp2Me2 (X = Me)", "PBE0-D3(BJ)": 2.247}, {"member": "HfCp2F2 (X = F)", "PBE0-D3(BJ)": 1.93}, {"member": "HfCp2Cl2 (X = Cl)", "PBE0-D3(BJ)": 2.399}, {"member": "HfCp2Br2 (X = Br)", "PBE0-D3(BJ)": 2.563}, {"member": "HfCp2I2 (X = I)", "PBE0-D3(BJ)": 2.798}, {"member": "HfCp2(NH2)2 (X = NH2, amido)", "PBE0-D3(BJ)": 2.066}, {"member": "HfCp2(NMe2)2 (X = NMe2, dimethylamido)", "PBE0-D3(BJ)": 2.074}, {"member": "HfCp2(NEtMe)2 (X = NEtMe, ethylmethylamido)", "PBE0-D3(BJ)": 2.077}, {"member": "HfCp2(NEt2)2 (X = NEt2, diethylamido)", "PBE0-D3(BJ)": 2.085}, {"member": "HfCp2(OH)2 (X = OH, hydroxo)", "PBE0-D3(BJ)": 1.981}, {"member": "HfCp2(OMe)2 (X = OMe, methoxo)", "PBE0-D3(BJ)": 1.953}, {"member": "HfCp2(OEt)2 (X = OEt, ethoxo)", "PBE0-D3(BJ)": 1.952}, {"member": "HfCp2(OiPr)2 (X = OiPr, isopropoxo)", "PBE0-D3(BJ)": 1.95}, {"member": "HfCp2(OtBu)2 (X = OtBu, tert-butoxo)", "PBE0-D3(BJ)": 1.927}]}]}